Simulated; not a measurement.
{"film": "amorphous In–Ga–Zn oxide (In:Ga:Zn = 1:1:2)", "defect": "one added H", "method": "Plane-wave PAW DFT in VASP 6.6.1, with the potentials In_d, Ga_d_GW, Zn, O and H, at 450 eV, in a periodic amorphous cell of about 72 metal atoms, made self-consistent at the one k-point (¼, ¼, ¼). Each run begins with a rough one in PBEsol, which in a charged cell gives a BRMIX warning, as it starts from neutral atoms. Every run is a single point at a structure that r²SCAN relaxed in our DFT code, in a cell that a learned potential had quenched. A defect's structure is a minimum from a search about one site. It needn't be the lowest there, nor its charge the stable one. The cell has one defect for about 100 O, and a uniform background cancels any charge. Its O are matched to the perfect film's by the least movement, which also names any vacant site, and a distance from the defect is from the nearest of that site and its H. r²SCAN and LAK are meta-GGAs, and HSE06 is a screened hybrid. A quadrupole coupling, as NMR sees it, is C_Q = eQV_zz/h, where V_zz is the largest principal value in size of the electric field gradient at the nucleus, with the atoms at rest and no spin. η is that tensor's asymmetry, from 0 to 1, and near 1 the sign of C_Q means little. Q is 2.85783 for ²H, −25.58 for ¹⁷O, 772 for ¹¹⁵In, 107 for ⁷¹Ga and 122 for ⁶⁷Zn, in mb (Pyykkö, Mol. Phys. 116, 1328, 2018), the last good to 8%. The cores are frozen, so their polarisation is left out. The atoms described are any H, any hydroxyl's O, the nearest metal to any H on metal and, where electrons are trapped, the nearby metal or pair of metals whose spheres gain most s electrons in r²SCAN. Beside an H, those must also match the metals that hold the electrons in our DFT code. If that leaves no O or no metal, the most changed one is added, which is that within 4 Å whose 1s level the defect moves most, up or down. In, Ga and Zn count as bonded to O within 2.65, 2.35 and 2.5 Å, and to H within 2.45, 2.2 and 2.25, and H to O within 1.3.", "film's_making": "The film is modelled by 8 cubic, periodic and stoichiometric cells of 162 atoms, with no surface and no hydrogen of their own. A learned potential cooled each from a melt, at 30 K/ps from 1,900 to 700 K, at no pressure. Most compositions were cooled more slowly, but those like this one then tend to crystallise. r²SCAN relaxed the cells to zero pressure, though a cube keeps a shear stress of about 1 GPa, and aged them: it put a vacancy (neutral, and +2) or a proton at each O, or a hydride beside each metal atom, relaxed, undid that and relaxed again, and kept any form that was over 0.04 eV lower with no O–O or metal–metal bond. A wider search can still find lower ones. A sputtered or ALD film isn't made so, and its structure may differ.", "known_errors": "Against PySCF's r²SCAN with all electrons in 11 small molecules, the gradients at In, Ga and Zn were on average 10 to 12% too small with the usual potentials, and 2 to 4% with semicore ones, which free the next s and p shells. With either they were about 4% too small at O, and 3% too large at H. In four cells of amorphous InGaZnO₄, semicore potentials raised In's by 10%, Ga's by 9% and Zn's by 4%. No value here is corrected for that. In five defects' cells with the usual potentials, a cutoff of 600 eV or four k-points moved an element's in r²SCAN by under 1% on average. No larger cell was tried, and no second code has repeated a film.", "lab_check": "Against seven measured couplings of Zn, Ga and O in crystalline oxides and hydroxides, r²SCAN's median miss was 20%, which misses our bar of 15%, LAK's 20% and HSE06's 18%. r²SCAN's were 20 to 26% too small at three Ga, 43% at the one Zn, and up to 17% too large at three O. With semicore potentials, which we tried afterwards, its median miss was 18%. We found none at In or H, or in a film.", "series": "Quadrupole couplings: added H atoms in amorphous In–Ga–Zn oxide (In:Ga:Zn = 1:1:2)", "cell": {"name": "cell 2, site 126", "atoms_with_no_defect": "In18 Ga18 Zn36 O90", "side_Å": 12.79, "film's_density_g/cm³": 5.67}, "charge": "−1", "hydrogen_is": "a hydroxyl", "atoms_within_4_Å_of_the_defect_or_described_below,_by_their_numbers_in_this_cell,_xyz_in_Å": "H 162: 0.00 0.00 0.00; O 102: -0.30 -0.80 0.58; O 77: 0.58 0.95 -1.02; Ga 25: -0.97 -1.86 -0.83; Zn 55: 1.50 -1.53 1.18; Zn 58: -0.29 2.49 0.01; O 132: -1.77 -0.48 -1.83; Ga 23: 2.35 0.38 -1.10; O 138: -1.78 1.70 0.95; In 1: -1.94 -0.12 2.04; O 127: 2.81 -0.95 0.06; O 110: 0.51 -2.37 -1.73; In 3: -0.68 1.21 -2.82; O 108: -0.30 0.23 3.34; O 126: -1.63 2.57 -1.48; In 2: -3.20 1.32 -0.64; O 75: -2.14 -3.03 -0.16; O 86: 2.40 -0.19 -2.84; O 135: 0.97 -2.41 2.69; Zn 43: 2.09 3.15 0.11; O 80: -3.78 -0.38 0.63; O 89: 3.39 1.79 -0.49; Zn 53: 0.89 -1.50 -3.53", "about_this_form": ["A wider search in r²SCAN has since found a lower form at this site and charge.", "Its H is bonded as at charge +1, and metals nearby trap the two further electrons. Except in Ga-rich films with no In, such forms nearly always lie over their site's form at +1 in HSE06, even with the Fermi level at the conduction edge.", "The film doesn't go back once this defect is undone, so its changes include a lasting rearrangement."], "nuclei": [{"nucleus": "²H of atom 162", "is": "a hydroxyl's H", "neighbours_(and_how_many_O_each_metal_has)": "nearest O at 1.033 and 1.51 Å; its O has Ga at 1.88 Å (4 O), Zn at 2.03 Å (3 O), In at 2.30 Å (6 O)", "C_Q_MHz": {"r²SCAN": 0.128, "LAK": 0.123, "HSE06": 0.128}, "η": {"r²SCAN": 0.03, "LAK": 0.03, "HSE06": 0.04}}, {"nucleus": "¹⁷O of atom 102", "is": "a hydroxyl's O", "neighbours_(and_how_many_O_each_metal_has)": "Ga at 1.88 Å (4 O), Zn at 2.03 Å (3 O), In at 2.30 Å (6 O); H at 1.033 Å", "from_the_defect_Å": 1.03, "in_the_perfect_film": "Ga at 1.87 Å (4 O), Zn at 1.99 Å (3 O), Zn at 2.14 Å (4 O), In at 2.17 Å (6 O)", "moved_from_there_Å": 0.43, "in_the_perfect_film_in_r²SCAN": {"C_Q_MHz": 2.02, "η": 0.97}, "C_Q_MHz": {"r²SCAN": -2.83, "LAK": -3.16, "HSE06": -2.81}, "η": {"r²SCAN": 0.25, "LAK": 0.24, "HSE06": 0.26}}, {"nucleus": "⁶⁷Zn of atom 58", "is": "a metal with a share of the trapped electrons", "neighbours": "O at 1.93, 2.01 and 2.04 Å; nearest metal Zn at 2.47 Å", "from_the_defect_Å": 2.51, "in_the_perfect_film": "O at 1.88, 1.89, 1.97 and 2.14 Å; nearest metal In at 3.04 Å", "moved_from_there_Å": 0.89, "s_electrons_gained_in_r²SCAN": 0.08, "in_the_perfect_film_in_r²SCAN": {"C_Q_MHz": 25.0, "η": 0.97}, "C_Q_MHz": {"r²SCAN": -20.0, "LAK": -20.9, "HSE06": -21.8}, "η": {"r²SCAN": 0.96, "LAK": 0.92, "HSE06": 0.91}}], "other_atoms_within_4_Å": {"columns": "the atom (and its neighbours), its distance from the defect in Å, C_Q in MHz in the perfect film in r²SCAN, the same here in r²SCAN, LAK and HSE06, and η here in r²SCAN", "rows": ["O 77 (InGaZn, was InGaZn2) 1.51 2.50 2.42 2.25 -2.55 0.97", "Ga 25 (4 O) 2.25 12.7 -17.4 -17.5 -18.4 0.87", "Zn 55 (3 O) 2.45 52.9 52.2 52.7 53.1 0.87", "O 132 (In3Ga, was In2Ga) 2.59 5.67 3.35 3.11 3.56 0.55", "Ga 23 (4 O) 2.62 22.9 11.7 11.6 12.1 0.91", "O 138 (In3Zn) 2.64 3.91 -1.62 -1.57 -1.65 0.82", "In 1 (6 O) 2.82 -110 -179 -177 -187 0.96", "O 127 (GaZn2) 2.97 5.17 5.16 4.69 5.38 0.13", "O 110 (Ga2Zn) 2.98 -4.53 -4.32 -4.00 -4.55 0.89", "In 3 (6 O, was 5 O) 3.14 289 -152 -151 -160 0.97", "O 108 (In2Zn) 3.36 4.25 4.04 3.71 4.27 0.76", "O 126 (In3Zn) 3.38 2.88 -1.41 -1.46 -1.39 0.52", "In 2 (6 O) 3.53 191 206 205 216 0.35", "O 75 (GaZn2) 3.71 4.42 4.58 4.23 4.77 0.96", "O 86 (In2GaZn) 3.72 -3.05 -2.77 -2.62 -2.87 0.64", "O 135 (InGaZn) 3.74 5.86 5.87 5.59 6.01 0.25", "Zn 43 (3 O, was 4 O) 3.78 -23.7 12.0 11.9 -12.2 0.96", "O 80 (In2Zn2) 3.85 -2.80 -2.17 -2.00 -2.28 0.34", "O 89 (GaZn3) 3.87 -1.37 -2.56 -2.46 -2.65 0.42", "Zn 53 (5 O) 3.94 18.0 17.8 18.3 17.9 0.64"]}, "run_times": ["r²SCAN ground state, with core levels and field gradients, in VASP, 2 runs (162 to 163 atoms): 608 to 827 s each on 16 vCPUs (AMD EPYC).", "LAK ground state, with core levels and field gradients, in VASP (163 atoms): 659 s on 16 vCPUs (Intel Xeon).", "HSE06 ground state, with core levels and field gradients, in VASP (163 atoms): 3,007 s on 16 vCPUs (AMD EPYC)."]}